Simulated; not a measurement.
{"film": "amorphous In–Ga–Zn oxide (In:Ga:Zn = 1:3:2)", "defect": "an oxygen vacancy", "method": "Plane-wave PAW DFT in VASP 6.6.1, with the potentials In_d, Ga_d_GW, Zn, O and H, at 450 eV, in a periodic amorphous cell of about 72 metal atoms, made self-consistent at the one k-point (¼, ¼, ¼). Each run begins with a rough one in PBEsol, which in a charged cell gives a BRMIX warning, as it starts from neutral atoms. Every run is a single point at a structure that r²SCAN relaxed in our DFT code, in a cell that a learned potential had quenched. A defect's structure is a minimum from a search about one site. It needn't be the lowest there, nor its charge the stable one. The cell has one defect for about 100 O, and a uniform background cancels any charge. Its O are matched to the perfect film's by the least movement, which also names any vacant site, and a distance from the defect is from the nearest of that site and its H. r²SCAN and LAK are meta-GGAs, and HSE06 is a screened hybrid. A shift is a core electron's binding energy, as XPS sees it, less its element's mean in the perfect cell. An initial-state shift has no hole, and is that of the depth of r²SCAN's 1s level, for the metals too. A shift with the hole comes from the cost in total energy of taking an electron from one atom's O 1s, In 3d, Ga 2p or Zn 2p shell and out of the cell, while the valence electrons relax, without spin, and the atoms and the other core electrons are held. That cost less the 1s level's depth is set against its mean over eight O, or two atoms of that metal, drawn at random from the perfect cell, and the difference is added to the initial-state shift. A defect's cell is aligned with the perfect one on the levels of the half of the atoms that lie furthest from the defect. The atoms described are any hydroxyl's O, the nearest metal to any H on metal and, where electrons are trapped, the nearby metal or pair of metals whose spheres gain most s electrons in r²SCAN. Beside an H, those must also match the metals that hold the electrons in our DFT code. If that leaves no O or no metal, the most changed one is added, which is that within 4 Å whose 1s level the defect moves most, up or down. In, Ga and Zn count as bonded to O within 2.65, 2.35 and 2.5 Å, and to H within 2.45, 2.2 and 2.25, and H to O within 1.3.", "film's_making": "The film is modelled by 8 cubic, periodic and stoichiometric cells of 168 atoms, with no surface and no hydrogen of their own. A learned potential cooled each from a melt, at 10 K/ps from 1,900 to 700 K, at no pressure. r²SCAN relaxed the cells to zero pressure, though a cube keeps a shear stress of about 1 GPa, and aged them: it put a vacancy (neutral, and +2) or a proton at each O, or a hydride beside each metal atom, relaxed, undid that and relaxed again, and kept any form that was over 0.04 eV lower with no O–O or metal–metal bond. A wider search can still find lower ones. A sputtered or ALD film isn't made so, and its structure may differ.", "known_errors": "An initial-state shift can have the wrong sign beside a defect: in our first 450 or so defects, r²SCAN's hole added 0.4 to 1.0 eV at a hydroxyl, and took 0.3 to 1.0 eV from a metal with trapped electrons, 0.2 ± 0.1 from a hydride's metal and 0.1 ± 0.2 from an O beside a vacancy. Beside a charged defect that was alone, with no free carriers, the shifts would be roughly 0.2 eV higher for each positive charge and lower for each negative one, which can be 100% of them, and that isn't added. The few drawn atoms leave the zero of the shifts with a hole unsure by about 0.04 eV, or 8% of a shift of 0.5 eV. In five defects' cells, a cutoff of 600 eV or four k-points moved r²SCAN's shifts by at most 0.01 eV, or 2% of their mean size. Between gases, such shifts were within about 5% of those of PySCF with all electrons, though each metal had only two or three gases. No larger cell was tried, and no second code has repeated a film.", "lab_check": "Against hydroxyls' measured O 1s shifts in eight crystalline hydroxides and oxyhydroxides, r²SCAN's were 14% (0.16 eV) off on average, mostly too small, which passes our bar of 25%. LAK's and HSE06's were 12% off. In amorphous InGaZnO₄, ZnGa₂O₄ and ZnAl₂O₄, seven separations of O 1s from a metal's line, less the same in that metal's own oxide, were 92% (0.23 eV) off in r²SCAN, which misses that bar, though the sources themselves scatter by 0.1 to 0.3 eV. The shifts of metal–metal bonds in GaSe and InSe had the right sign and were 33% too small, but are too few for a test. No shift at a vacancy or a hydride was checked.", "series": "XPS shifts: oxygen vacancies in amorphous In–Ga–Zn oxide (In:Ga:Zn = 1:3:2)", "cell": {"name": "cell 5, site 98", "atoms_with_no_defect": "In12 Ga36 Zn24 O96", "side_Å": 12.89, "film's_density_g/cm³": 5.48}, "charge": "0", "metals_about_the_vacant_site_in_the_perfect_film": "InGaZn2", "atoms_within_4_Å_of_the_defect_or_described_below,_by_their_numbers_in_this_cell,_xyz_in_Å": "the vacant site: 0.00 0.00 0.00; In 5: 1.16 0.11 -1.01; Zn 60: 0.30 -0.56 1.67; Ga 20: -1.11 1.66 -0.09; O 114: -2.23 0.22 0.44; Zn 62: -1.88 -1.64 0.12; O 79: 0.39 2.38 -1.04; O 118: -0.86 -2.20 1.64; O 150: -1.18 -2.29 -1.60; O 158: 0.40 -0.03 -3.05; O 90: 1.71 1.97 1.69; O 152: 2.12 -1.02 2.11; O 98: 3.03 0.97 -0.69; O 75: -1.25 2.75 1.35; O 102: -0.25 0.51 3.42; O 83: -2.09 2.35 -1.53; Ga 47: -0.45 -1.61 -3.20; O 146: 2.66 -1.36 -2.14; In 10: 0.16 2.61 2.88; Ga 13: -3.45 0.24 1.83; Ga 24: 3.17 2.23 0.58; Zn 63: 2.77 0.66 2.80", "atoms": [{"line": "O 1s of atom 114", "is": "the most changed O within 4 Å", "neighbours_(and_how_many_O_each_metal_has)": "Ga at 1.85 Å (4 O), Ga at 1.90 Å (4 O), Zn at 1.92 Å (4 O)", "from_the_defect_Å": 2.28, "in_the_perfect_film": "Ga at 1.82 Å (4 O), Zn at 1.94 Å (5 O), Ga at 1.97 Å (5 O)", "moved_from_there_Å": 0.37, "initial-state_shift_in_r²SCAN_eV": 0.21, "of_which_the_change_from_the_perfect_film_eV": 0.65, "shift_with_the_hole_eV": {"r²SCAN": 0.12, "LAK": 0.08, "HSE06": 0.12}}, {"line": "In 3d of atom 5", "is": "a metal with a share of the trapped electrons", "neighbours": "O at 2.09, 2.18, 2.38 and 2.40 Å; nearest metal Zn at 2.88 Å", "from_the_defect_Å": 1.54, "in_the_perfect_film": "O at 2.02, 2.04, 2.12, 2.19 and 2.27 Å; nearest metal Ga at 3.05 Å", "moved_from_there_Å": 0.67, "s_electrons_gained_in_r²SCAN": 0.16, "initial-state_shift_in_r²SCAN_eV": -0.08, "of_which_the_change_from_the_perfect_film_eV": 0.34, "shift_with_the_hole_eV": {"r²SCAN": -0.67, "LAK": -0.69, "HSE06": -0.74}}], "other_atoms_within_4_Å": {"columns": "the atom (and its neighbours), its distance from the defect in Å, its initial-state shift in r²SCAN, and the change in that from the perfect film, in eV", "rows": ["Zn 60 (3 O, was 4 O) 1.78 0.41 0.65", "Ga 20 (4 O, was 5 O) 2.00 -0.08 0.50", "Zn 62 (4 O, was 5 O) 2.50 0.25 0.44", "O 79 (InGa2Zn) 2.63 -0.35 0.12", "O 118 (GaZn2, was InGaZn2) 2.88 -0.07 0.11", "O 150 (InGaZn2) 3.03 0.82 0.12", "O 158 (In2GaZn, was In2Ga) 3.07 -0.30 0.06", "O 90 (InGaZn) 3.11 -0.67 0.04", "O 152 (GaZn2) 3.16 -0.67 0.04", "O 98 (In2Ga) 3.26 -0.72 -0.17", "O 75 (InGaZn) 3.31 -0.44 0.05", "O 102 (In2Zn2) 3.47 0.11 -0.03", "O 83 (Ga2Zn2) 3.50 0.05 0.13", "Ga 47 (4 O) 3.61 0.15 0.05", "O 146 (In2GaZn, was In2Ga) 3.67 -0.35 -0.21", "In 10 (5 O) 3.89 0.13 0.04", "Ga 13 (4 O) 3.91 -0.43 0.35", "Ga 24 (4 O) 3.92 -0.29 -0.04", "Zn 63 (4 O) 3.99 -0.48 -0.02"]}, "initial-state_shifts_in_r²SCAN_of_the_cell's_95_O": {"mean_change_from_the_perfect_film_of_the_12_within_4_Å_eV": 0.08, "greatest_eV": {"here": 1.16, "at_the_same_sites_in_the_perfect_film": 1.03}, "number_over_+0.8_eV": {"here": 4, "at_the_same_sites_in_the_perfect_film": 2}}, "mean_seconds_for_one_hole_on_16_vCPUs,_with_the_last_two_starting_from_r²SCAN's_orbitals": {"the start in PBEsol": 264, "r²SCAN": 502, "LAK": 587, "HSE06": 3290}, "run_times": ["r²SCAN ground state, with core levels and field gradients, in VASP, 2 runs (167 to 168 atoms): 504 to 786 s each on 16 vCPUs (AMD EPYC, Intel Xeon).", "single points with a core hole in r²SCAN, then LAK, then HSE06, in VASP, 2 runs (167 atoms): 3,807 to 5,482 s each on 16 vCPUs (AMD EPYC, Intel Xeon).", "LAK ground state, with core levels and field gradients, in VASP (167 atoms): 1,912 s on 16 vCPUs (Intel Xeon).", "HSE06 ground state, with core levels and field gradients, in VASP (167 atoms): 3,884 s on 16 vCPUs (AMD EPYC)."]}